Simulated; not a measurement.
{"formula": "NaCu2O2", "space_group": "Pnma", "property": "band gap and magnetic moments under pressure", "method": {"name": "r²SCAN, from cells of slightly less and more volume with the shape and atoms relaxed, at 0 K", "program": "dft", "known_error": "In our tests of r²SCAN on nine mostly stiff crystals without moments, the gap's dE/d ln V was on average 1.0 eV from the measured one and its dE/dP 7 meV per GPa, though a soft crystal's error per GPa can be many times that, and those tests say nothing of a magnet's slopes."}, "notes": ["The remaining notes are on the crystal's structure and ground state.", "r²SCAN can choose the wrong magnetic order, or give one to a crystal that really has none."], "caution": "The crystal's structure or ground state is in some doubt; see the notes after the results.", "values": {"gap_slope_with_pressure_meV_per_GPa": 18.4, "gap_slope_with_log_volume_eV": -1.24, "least_direct_gap_slope_with_log_volume_eV": -1.24, "log_moment_slope_with_log_volume": 0.0, "hydrostatic_bulk_modulus_GPa": 67.5}, "structure": {"cell": {"a": 6.137, "b": 2.929, "c": 13.158}, "sites": [["Na", "4c", 0.154, 0.25, 0.0767], ["Cu", "4c", 0.1057, 0.25, 0.7575], ["Cu", "4c", 0.1405, 0.25, 0.3877], ["O", "4c", 0.0714, 0.25, 0.6193], ["O", "4c", 0.1424, 0.25, 0.8971]], "relaxed_in": "r²SCAN", "starting_structure": "a calculated one from the Materials Project"}, "ground_state": {"method": "r²SCAN", "program": "dft", "energy_above_hull_meV_per_atom": 0, "band_gap_eV": 0.99, "magnetic_order": "antiferromagnetic"}, "notes_on_the_results": {"notes": ["With 2% less and more volume (steps of 0.02 in ln V), and the shape and atoms relaxed, in the same magnetic order, the pressure changes by +1.41 and −1.30 GPa, which is a bulk modulus of 67.5 GPa. Each 1% of volume changes a by 0.21%, b by 0.16% and c by 0.64%.", "The r²SCAN gap changes by +26 meV when squeezed and by −24 meV when stretched, so dE/d ln V is −1.24 eV and dE/dP is 18.4 meV per GPa.", "The gap stays direct, so the least direct gap has nearly the same slope.", "The integral of the spin density's size, which is 0.20 μB per atom, changes by 0.00% when squeezed and by 0.00% when stretched, so d ln m/d ln V is 0.00.", "The remaining notes are on the crystal's structure and ground state.", "A non-collinear magnetic order, of which none was calculated, is likely to be lower.", "Without a U, the gap in r²SCAN of a compound with moments on an open d shell can be several times too narrow."]}, "run_times": {"this_property": ["r²SCAN relaxation in a fixed cell, 7 runs (80 atoms, 48 k-points, spin-polarised): from 2.4 min (3 steps) to 3.8 min (5 steps) on 16 vCPUs (AMD EPYC), summing to 21 min.", "r²SCAN single point with band energies, 3 runs (80 atoms, 48 k-points, bands at 21 k-points, spin-polarised): 81 s to 2.6 min each on 16 vCPUs (AMD EPYC), summing to 5.7 min.", "Together these used 7.1 vCPU-hours."]}}